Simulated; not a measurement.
{"formula": "PbIBr2", "space_group": "C2/m", "property": "band gap", "method": {"name": "HSE06, without phonons or spin–orbit coupling, but for the values that name the coupling", "program": "dft", "known_error": "In our tests on 56 compounds of Tl, Pb or Bi, HSE06 without spin–orbit coupling missed the measured gap by 0.5 eV on average, and was usually too wide."}, "notes": ["HSE06's band edges were sought on its k-mesh, at points where the ground state's bands lie at or near their edges, and where its own levels pointed to a narrower gap. So a place that symmetry doesn't fix is usually taken from those bands, and is only rough.", "The change that spin–orbit coupling makes to the gap is from HSE06 made self-consistent with it.", "If this is a halide perovskite, its gap with the coupling is far too narrow: in our tests by 0.5 eV with germanium, and in static cubic cells by 1.1 to 2.1 with tin and 1.5 with lead.", "Coordinates of k are in the reciprocal axes of the conventional cell."], "values": {"band_gap_eV": 2.58, "gap_type": "indirect", "valence_top_at": "zone-boundary point k = (0, 0, 0.5)", "conduction_bottom_at": "near k = (0.05, 0.35, −0.47)", "least_direct_gap_eV": 2.65, "least_direct_gap_at": "near k = (0.21, 0, 0.25)", "band_gap_with_spin_orbit_eV": 2.36, "least_direct_gap_with_spin_orbit_eV": 2.39}, "structure": {"cell": {"a": 20.1, "b": 4.448, "c": 8.098, "beta": 117.97}, "sites": [["Pb", "4i", 0.2262, 0, 0.233], ["I", "4i", 0.0402, 0, 0.9034], ["Br", "4i", 0.1737, 0, 0.7835], ["Br", "4i", 0.3413, 0, 0.6326]], "relaxed_in": "r²SCAN+rVV10", "starting_structure": "a calculated one from the Alexandria database"}, "ground_state": {"method": "r²SCAN+rVV10", "program": "dft", "energy_above_hull_meV_per_atom": 49, "band_gap_eV": 1.87, "band_gap_with_spin_orbit_eV": 1.7, "magnetic_order": "none"}, "run_times": {"this_property": ["HSE06 single point with band energies, 2 runs (8 atoms): 10 s (15 k-points, bands at 4 k-points) and 18 s (36 k-points, bands at 7 k-points) on 16 vCPUs (AMD EPYC).", "HSE06+SOC single point with band energies (8 atoms, 15 k-points, bands at 4 k-points): 71 s on 16 vCPUs (AMD EPYC).", "Together these used 26 vCPU-minutes."]}}